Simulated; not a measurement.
{"formula": "In9Sn2Bi", "space_group": "P4/mmm", "property": "orbital make-up of the electronic states", "method": {"name": "r²SCAN, with Löwdin's projections of the states", "program": "our DFT code", "known_error": "In our tests on 61 crystals, our DFT code and VASP agreed within 0.05 eV on a centre and 1 point on a share nine times in ten, but another choice of orbitals often changes a share by 10 to 60% of itself, and typically moves a centre by 0.1 eV, or by 0.3 for an early metal's d and 0.7 for a metal's p."}, "notes": ["Our DFT code projects the states on free atoms' orbitals, made orthogonal by Löwdin's method, and our own script averages over energy, so counts and shares are approximate.", "A shell's centre is the mean energy of the middle 80% of its filled states, over all its element's atoms, and its marks are the means around their 10% and 90% points. Its count includes its share of the bonds, so a formally empty shell has one too.", "Energies are from the Fermi level, and states are counted down to −17 eV. A shell may have gaps between its marks, so its centre is a mean and needn't be a level. Weight in a distant band can pull a mark far out, and the centre too.", "Densities of states are of both spins, and are converged to about 5%, except beside narrow peaks and in dips. Those at the Fermi level are averaged over about 0.1 eV, so beside a steep edge they take in its tail.", "The rest of the states lies in shells that aren't named, such as most elements' outer s, or in no orbital, as between the atoms.", "These states are calculated without spin–orbit coupling, which would split Bi 6p, In 5p and Sn 5p.", "The remaining notes are on the crystal's structure and ground state.", "r²SCAN puts grey tin, the reference for Sn, about 0.1 eV per atom too far below white tin, the metal (against the real difference in Mehl et al., arXiv:2010.07168). So a metal's formation energy can be about 0.1 eV too high for each Sn atom, as our fit to measured intermetallics also finds, with a wide scatter. That changes its energy above the hull only where elemental Sn is a competing phase."], "structure": {"cell": {"a": 4.774, "c": 14.346}, "sites": [["In", "1a", 0, 0, 0], ["In", "2e", 0, 0.5, 0.5], ["In", "2g", 0, 0, 0.3345], ["In", "4i", 0, 0.5, 0.1706], ["Sn", "2h", 0.5, 0.5, 0.3381], ["Bi", "1c", 0.5, 0.5, 0]], "relaxed_in": "r²SCAN", "starting_structure": "a calculated one from the Alexandria database"}, "values": {"filled_shells": {"In 5s": {"electrons_per_atom": 1.4, "centre_eV": -4.38, "lower_mark_eV": -8.0, "upper_mark_eV": -0.9}, "In 5p": {"electrons_per_atom": 1.6, "centre_eV": -3.73, "lower_mark_eV": null, "upper_mark_eV": -0.6}, "Sn 5s": {"electrons_per_atom": 1.6, "centre_eV": -6.45, "lower_mark_eV": -9.3, "upper_mark_eV": -2.0}, "Sn 5p": {"electrons_per_atom": 2.3, "centre_eV": -3.01, "lower_mark_eV": -7.0, "upper_mark_eV": -0.4}, "Bi 6s": {"electrons_per_atom": 1.8, "centre_eV": -10.61, "lower_mark_eV": -11.8, "upper_mark_eV": -4.3}, "Bi 6p": {"electrons_per_atom": 3.0, "centre_eV": -2.81, "lower_mark_eV": -6.6, "upper_mark_eV": -0.5}}, "states_at_the_fermi_level_per_eV_per_atom": 0.44, "mean_states_per_eV_per_atom_in_ranges_from_the_fermi_level": {"−1.5 to 0 eV": 0.47, "−0.3 to 0 eV": 0.48, "0 to 0.3 eV": 0.48, "0 to 1.5 eV": 0.47}, "shares_at_the_fermi_level_percent": {"In 5p": 43, "In 5s": 22, "Sn 5p": 18, "Bi 6p": 11, "Sn 5s": 3, "Bi 6s": 1, "the rest": 3}, "states_at_the_fermi_level_per_eV_per_atom_of_its_element": {"In 5s": 0.13, "In 5p": 0.25, "Sn 5s": 0.067, "Sn 5p": 0.49, "Bi 6s": 0.037, "Bi 6p": 0.57}}, "ground_state": {"method": "r²SCAN", "program": "our DFT code", "energy_above_hull_meV_per_atom": 87, "magnetic_order": "none"}, "notes_on_the_results": {"notes": ["Part of In 5p lies far down, among the s bands, which pull its lower mark down to −8.8 eV, so that isn't given as a value.", "Within 1.5 eV of the Fermi level the density of states, per eV and atom and averaged over about 0.1 eV, is highest (0.53) at +1.15 eV. Within 1.5 eV of the Fermi level it is lowest (0.37) at +1.40 eV."]}, "run_times": {"this_property": ["Our DFT code, r²SCAN single point with density of states (12 atoms, 192 k-points, 980-point k-mesh for the density of states): 17 s on 16 vCPUs (AMD EPYC)."]}}